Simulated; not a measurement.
{"formula": "Ce2AcUO8", "space_group": "Pmmm", "property": "Bader charges", "method": {"name": "r²SCAN+U (U = 1 eV on Ce and 1 eV on uranium), with Bader's analysis of the density", "program": "our DFT code", "known_error": "In our tests on over 100 crystals, our DFT code's and VASP's mean charges of an element differed by 0.01 e in the median, and by about 0.3 e at most, in perchlorates, where our DFT code's match a calculation with all the electrons."}, "notes": ["Sites are numbered by element in the order of the structure's list, and are given only where an element's atoms differ by 0.05 e or more.", "A Bader charge is not an oxidation state: in a salt it's usually smaller, and in an alloy it also counts how the atoms share the space.", "Our own script averages the atoms' charges, and gives any maximum of the density on a bond between two like atoms of a non-metal or metalloid to those atoms.", "The values leave out spin–orbit coupling.", "The remaining notes are on the crystal's structure and ground state.", "The ground state's moments on uranium are the spins alone, without the orbital moments that spin–orbit coupling brings. The real moments on uranium, and their order, may be quite different, or they may vanish.", "In our tests on UO₂, CeO₂ and CeF₃, the gap in r²SCAN+U was about 1 to 3 eV too narrow (against the measured gaps in Chen and Kaltsoyannis, J. Phys. Chem. C 126, 11426, 2022; Lukens et al., Chemical Science, 2023; and Itoh et al., Journal of Luminescence, 2009).", "With spin–orbit coupling a gap in r²SCAN+U is usually too narrow, so it needn't be nearer the real one than the gap without.", "r²SCAN+U can choose the wrong magnetic order, or give one to a crystal that really has none."], "values": {"mean_charges_e": {"Ce": 2.42, "Ac": 2.28, "U": 2.87, "O": -1.25}, "charges_of_unlike_sites_e": {"O1": -1.29, "O2": -1.22, "O3": -1.24}, "mean_basin_volumes_Å3": {"Ce": 15.5, "Ac": 19.8, "U": 14.9, "O": 13.0}}, "structure": {"cell": {"a": 4.041, "b": 5.512, "c": 7.615}, "sites": [["Ce", "2q", 0, 0, 0.2553], ["Ac", "1f", 0.5, 0.5, 0], ["U", "1h", 0.5, 0.5, 0.5], ["O", "2m", 0, 0.2286, 0], ["O", "2n", 0, 0.2613, 0.5], ["O", "4v", 0.5, 0.2472, 0.2788]], "relaxed_in": "r²SCAN+U (U = 1 eV on Ce and 1 eV on uranium)", "starting_structure": "a calculated one from the Alexandria database"}, "ground_state": {"method": "r²SCAN+U", "program": "our DFT code", "energy_above_hull_meV_per_atom": 49, "magnetic_order": "antiferromagnetic"}, "run_times": {"this_property": ["Our DFT code, r²SCAN+U single point with Bader charges (24 atoms, 128 k-points, spin-polarised): 72 s on 16 vCPUs (Intel Xeon)."]}}